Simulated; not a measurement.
{"formula": "Sc6Mg2CO", "space_group": "Fm-3m", "property": "Bader charges", "method": {"name": "r²SCAN, with Bader's analysis of the density", "program": "our DFT code", "known_error": "In our tests on over 100 crystals, our DFT code's and VASP's mean charges of an element differed by 0.01 e in the median, and by about 0.3 e at most, in perchlorates, where our DFT code's match a calculation with all the electrons."}, "notes": ["A Bader charge is not an oxidation state: in a salt it's usually smaller, and in an alloy it also counts how the atoms share the space.", "Our own script averages the atoms' charges, and gives any maximum of the density on a bond between two like atoms of a non-metal or metalloid to those atoms.", "Electrons between the atoms, as in an electride, count as an atom's unless the density has a maximum there."], "structure": {"cell": {"a": 9.099}, "sites": [["Sc", "24e", 0.2487, 0, 0], ["Mg", "8c", 0.25, 0.25, 0.25], ["C", "4a", 0, 0, 0], ["O", "4b", 0.5, 0.5, 0.5]], "relaxed_in": "r²SCAN", "starting_structure": "a calculated one from the Alexandria database"}, "values": {"mean_charges_e": {"Sc": 1.08, "Mg": -1.17, "C": -2.54, "O": -1.59}, "mean_basin_volumes_Å3": {"Sc": 16.0, "Mg": 29.6, "C": 19.3, "O": 13.5}}, "ground_state": {"method": "r²SCAN", "program": "our DFT code", "energy_above_hull_meV_per_atom": 0, "magnetic_order": "none"}, "run_times": {"this_property": ["Our DFT code, r²SCAN single point with Bader charges (10 atoms, 8×8×8 k-mesh): 15 s on 4 vCPUs (AMD EPYC)."]}}